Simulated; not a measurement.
{"formula": "YCr4C4", "space_group": "I4/m", "property": "surface energy and work function", "of": {"face": "(1 1 0)", "terminations": ["Y, with C at 0.81 Å beneath it as cut", "C, with Cr at 0.22 Å beneath it as cut"]}, "method": {"name": "r²SCAN on a slab", "program": "dft", "known_error": "In our r²SCAN tests on four faces of Fe and Ni, work functions were 0.25 to 1.0 eV too low, and Fe's mean surface energy matched measurement; other magnets' are untested."}, "notes": ["The slab was started in the crystal's magnetic order, and no other was tried at the face.", "The surface stress is rough: in our test on one face of a metal, it went from 0.8 to 1.9 N/m with the mesh and the thickness.", "The moments are sizes, for each element's outermost atoms, however deep those lie. Each is within a sphere whose radius is about 0.4 of its atom's shortest bond, so a change in that bond at the face changes the value by that alone.", "The cut breaks 33.8 Y–Cr (3.15 Å), 22.5 Y–C (2.62 Å), 11.3 Cr–C (1.93 Å) and 11.3 Cr–Cr (2.66 Å) bonds per nm², for the two new faces together.", "The slab's two sides differ, so its energy and stress are their means, and any pair of numbers is in the order of the terminations.", "The slab is bare and stoichiometric. A learned potential (PET-OMat) chose its cut and starting positions, from which r²SCAN relaxed it, with its middle held. A reconstruction may have been missed, and no other thickness was tried.", "The remaining notes are on the crystal's structure and ground state.", "r²SCAN can give a metal moments that are too large, or that the real one lacks, and can choose the wrong order."], "caution": "The crystal's structure or ground state is in some doubt; see the notes after the results.", "values": {"mean_surface_energy_J_per_m2": 2.49, "work_function_eV": [2.79, 5.04], "mean_tensile_surface_stress_averaged_over_directions_N_per_m": -0.5, "outer_atoms_move_out_from_slab_middle_A": [{"Y": -0.13}, {"C": -0.18}], "moment_within_spheres_of_topmost_atoms_μB": [{"Cr": 1.95}, {"Cr": 1.92}], "their_moment_within_spheres_in_the_crystal_μB": [{"Cr": 0.86}, {"Cr": 0.86}]}, "structure": {"cell": {"a": 7.743, "c": 3.243}, "sites": [["Y", "2a", 0, 0, 0], ["Cr", "8h", 0.178, 0.3654, 0], ["C", "8h", 0.2534, 0.5991, 0]], "relaxed_in": "r²SCAN", "starting_structure": "a guess, made by putting other elements into another crystal's structure, and relaxing or resizing it with learned potentials", "slab": {"atoms": 18, "thickness_A": 11.0, "surface_cell": {"a": 3.24, "b": 5.71, "gamma": 73.5}}}, "ground_state": {"method": "r²SCAN", "program": "dft", "energy_above_hull_meV_per_atom": 0, "magnetic_order": "ferromagnetic", "kind_of_order_is_decided_in_this_method": false}, "notes_on_the_results": {"notes": ["Another cut of this face gives 2.27 J/m².", "The remaining notes are on the crystal's structure and ground state.", "The magnetic order is undecided, since the lowest states are too close to rank with confidence."]}, "run_times": {"this_property": ["The learned potential PET-OMat, first guess at the structure, which DFT may not use (9 atoms): 9 s on 4 vCPUs (Intel Xeon).", "The learned potential PET-OMat, screening and relaxations of candidate slabs, 3 runs (at most 96 atoms): from 36 s (1 face) to 4.0 min (13 faces) on 16 vCPUs (AMD EPYC), summing to 5.8 min.", "r²SCAN relaxation in a fixed cell, 4 runs (spin-polarised, cell with vacuum): from 2.3 min (18 atoms, 84 k-points, 5 steps) to 4.5 min (45 atoms, 36 k-points, 6 steps) on 16 vCPUs (Intel Xeon), summing to 13 min.", "r²SCAN single point, 8 runs (spin-polarised): from 71 s (9 atoms, 1,960 k-points) to 4.0 min (18 atoms, 170 k-points, cell with vacuum) on 16 vCPUs, summing to 16 min.", "Together these used 9.4 vCPU-hours.", "These runs were for 4 cuts of its faces together."]}}